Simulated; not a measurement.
{"property": "migration barrier of a dopant or an impurity", "host": "SnO2", "host_structure": "rutile", "guest": "Fe", "defect": "interstitial Fe", "charge": 2, "unpaired_electrons": 4, "choice_of_charge": "A rough first look in r²SCAN tried the charges +3, +2, +1 and 0, and set aside +1 and 0, for which it had no lowest form that held its carriers. This one was taken as the lowest of the rest over part of the gap. It needn't be the stable one at a given Fermi level.", "definition": "The highest point of the lowest path that was found on which the guest can travel without end in at least one direction, counted from the defect's lowest form (a form is a relaxed local minimum), at a fixed charge and spin. As for diffusion in equilibrium, the path needn't pass through that form, though a guest that starts there has to get out of it first. The guest may take a host atom's site while that atom stays beside it (within 3.3 Å for the lowest form, unless the path has a lower one, and about 4.7 Å on the way, or 0.3 Å more in the larger cell). It leaves out the energy to form the defect, and any trapping at others.", "method": "Plane-wave PAW DFT in our DFT code, on the host's r²SCAN lattice, with the supercell fixed and all atoms free. Forms were relaxed from many starts and joined by climbing-image elastic bands, in r²SCAN at 420 eV, in 72 sites with one mean-value k-point. The search then went on from its low forms and hops in 270 sites with one mean-value k-point. In all it took 139 relaxations and 91 bands in r²SCAN. r²SCAN's barrier is from single points on the deciding structures, at 520 eV with 2×2×2 k-points. HSE06's adds to each of those the change from r²SCAN to HSE06 in the 72-site cell, where both relaxed the forms and the bands. HSE06 had no search of its own. The number of unpaired electrons was held, and a path on which it changes could be lower. A charged cell has a uniform background, and no correction, which would nearly cancel in a barrier. There is no zero-point, thermal, spin–orbit or added dispersion term.", "known_errors": "Against measured barriers of interstitials, r²SCAN missed 13 in covalent semiconductors, mostly silicon, by 0.11 eV on average (at worst 0.75 too low); 5 of H, Li and He in TiO₂, SnO₂ and In₂O₃ by 0.42 eV on average (at worst 1.15 too low); and 10 loosely measured ones, most in nitrides, by 0.43 eV on average (at worst 1.15 too low). HSE06 did about as well. None was of a halogen or in HfO₂, ZrO₂ or Al₂O₃, and a measured barrier can include trapping or be along a harder direction. The search can miss a lower form or path. A second one, with other random starts and twice the effort, moved 3 of 97 barriers by over 0.1 eV. VASP, on the same structures, came within 0.02 eV of 18 r²SCAN barriers of closed-shell defects in hosts with a gap, on average, and 0.11 at worst.", "doubts": ["Some of these results are doubtful; see the notes after them."], "migration_barrier_eV": {"r2SCAN": 0.52, "HSE06": 0.44}, "r2SCAN_barrier_is_for_travel": "along [0 0 1]", "directions": {"about": "These are r²SCAN's as relaxed, and those by extent count from form A. Directions and planes are in the conventional cell, and stand for their equivalents, which together may span more dimensions than one path does. All but the lowest had a lighter search, and so are upper bounds.", "r2SCAN_barriers_by_extent_of_travel_eV": {"along [0 0 1]": 0.52, "in all three dimensions": 1.28}}, "path": {"about": "Structures and energies here are r²SCAN's as relaxed, before the final single points, and energies count from form A. A letter stands for all of a form's copies by symmetry, and a hop may be taken either way. Up to five of the lowest forms are listed, with those on the path. Other atoms than those named may lie well off their sites.", "forms": {"A": {"r2SCAN_energy_eV": 0.0, "is": "Fe between the sites. Nearest to the guest are 2 O at 1.89 Å and 4 O at 2.21 to 2.22 Å."}, "B": {"r2SCAN_energy_eV": 0.39, "is": "Fe between the sites. Nearest to the guest are 4 O at 1.83 to 2.06 Å."}}, "hops": [{"hop": 1, "between": ["A", "A"], "largest_moves": "Fe by 1.6 Å", "r2SCAN_energies_along_it_eV": [0.0, 0.22, 0.52, 0.22, 0.0], "is_the_highest": true, "its_moments_or_occupations_change_on_the_way": true}], "a_sequence_of_hops_that_repeats": [1], "at_the_highest_saddle": "Nearest to the guest are 4 O at 1.94 Å."}, "other_spins_with_energies_over_this_lowest_form": [{"unpaired_electrons": 2, "lowest_form_eV": {"r2SCAN_in_the_smaller_cell": 0.56}, "top_of_its_path_eV": {"r2SCAN_in_the_smaller_cell": 1.2}}, {"unpaired_electrons": 0, "is_a_closed_shell": true, "lowest_form_eV": {"r2SCAN_in_the_smaller_cell": 0.61}, "top_of_its_path_eV": {"r2SCAN_in_the_smaller_cell": 2.84}}], "r2SCAN_as_relaxed_by_sites_in_the_supercell_eV": {"72": 0.54, "270": 0.52, "72, for the larger cell's form and saddle": 0.53}, "structures": {"about": "The cells are the host's r²SCAN ones. The atoms are those within 4.5 Å of the guest, in Å from it, as r²SCAN relaxed them. The saddle needn't lie beside the lowest form.", "space_group": "P4_2/mnm (136)", "conventional_cell_ang": [[4.76, 0.0, 0.0], [0.0, 4.76, 0.0], [0.0, 0.0, 3.2]], "supercell_ang": [[14.28, 0.0, 0.0], [0.0, 14.28, 0.0], [0.0, 0.0, 16.002]], "lowest_form": ["Fe 0.00 0.00 0.00", "O 1.02 1.60 0.00", "O -1.02 -1.60 0.00", "O 1.37 -0.86 -1.50", "O -1.38 0.86 -1.50", "O -1.38 0.86 1.51", "O 1.38 -0.86 1.51", "Sn 2.64 0.02 0.00", "Sn -2.64 -0.02 0.00", "Sn -0.02 2.52 -1.64", "Sn 0.02 -2.52 -1.64", "Sn -0.02 2.52 1.64", "Sn 0.02 -2.52 1.64", "O -0.94 3.33 0.00", "O 0.94 -3.33 0.00", "O 0.90 1.48 -3.16", "O -0.90 -1.48 -3.16", "O 0.90 1.48 3.17", "O -0.90 -1.48 3.17", "O 3.33 0.93 -1.63", "O -3.33 -0.93 -1.63", "O 3.33 0.93 1.64", "O -3.33 -0.93 1.64", "Sn 2.35 0.00 -3.20", "Sn -2.35 0.00 -3.20", "Sn 2.35 0.00 3.21", "Sn -2.35 0.00 3.21", "O 3.89 -1.51 0.00", "O -3.89 1.51 0.00", "O 1.46 3.89 -1.60", "O -1.46 -3.89 -1.60", "O 1.46 3.89 1.61", "O -1.46 -3.89 1.61"], "highest_saddle": ["Fe 0.00 0.00 0.00", "O -1.51 0.98 0.72", "O 1.51 -0.98 0.72", "O -0.96 -1.50 -0.76", "O 0.97 1.50 -0.76", "Sn -2.63 -0.02 -0.87", "Sn 2.63 0.02 -0.87", "Sn -0.02 2.64 0.83", "Sn 0.02 -2.64 0.83", "O 0.88 1.46 2.30", "O -0.88 -1.46 2.30", "O -1.46 0.88 -2.35", "O 1.46 -0.88 -2.35", "Sn -2.40 -0.01 2.39", "Sn 2.40 0.01 2.39", "Sn -0.01 2.40 -2.43", "Sn 0.01 -2.40 -2.43", "O -3.33 -0.93 0.79", "O 3.33 0.93 0.79", "O -0.93 3.33 -0.83", "O 0.93 -3.33 -0.83", "O -0.96 3.34 2.44", "O 0.96 -3.34 2.44", "O -3.34 -0.96 -2.47", "O 3.34 0.96 -2.48", "O 1.49 3.92 0.79", "O -1.49 -3.92 0.79", "O -3.91 1.49 -0.83", "O 3.91 -1.49 -0.83", "O -1.44 0.90 3.96", "O 1.44 -0.90 3.96", "O 0.90 1.44 -4.00", "O -0.90 -1.44 -4.00"]}, "notes_on_the_results": {"doubts": ["In r²SCAN, at the highest saddle, a mostly filled level lies 0.29 eV above the host's conduction edge, so with that method's gap the defect may not hold this charge there."]}, "warnings_in_any_run_including_those_set_aside": {"cutoff_below_recommended": "The cutoff of 420 eV is below the recommended 500 eV.", "changed_orbitals": "An atom's p, d or f electrons moved to other orbitals or atoms between two SCF runs.", "changed_spin": "The magnetic moment of an atom or the cell changed by 0.4 Bohr magnetons between two SCF runs.", "neb_electronic_states": "The barrier may be based on energies from two different electronic states.", "barrier_in_doubt": "The barrier may be inaccurate.", "band_order_not_read": "Two electronic states cross at the path's highest point.", "neb_end_point": "The last end point is at least 0.382 eV higher than another geometry on the same side of the energy maximum, so the barrier from this end point is underestimated."}, "run_times": ["a first look at one charge, with several r²SCAN relaxations side by side, in our DFT code (73 atoms): 501 s on 16 vCPUs (AMD EPYC).", "a stretch of the search, which is many r²SCAN relaxations and elastic bands, in our DFT code, 4 runs (73 atoms): 3,925 to 7,648 s each on 16 vCPUs (AMD EPYC, Intel Xeon).", "r²SCAN single point, in our DFT code, 11 runs (73 atoms): 11 to 34 s each on 16 vCPUs (AMD EPYC, Intel Xeon).", "a stretch of the search, which is many r²SCAN relaxations and elastic bands, in our DFT code, 2 runs (271 atoms): 4,627 to 7,609 s each on 32 vCPUs (AMD EPYC).", "r²SCAN single point, at the higher cutoff and on the finer mesh, in our DFT code, 2 runs (271 atoms): 823 to 1,141 s each on 16 vCPUs (AMD EPYC).", "relaxations in r²SCAN and then in HSE06, in our DFT code (73 atoms): 173 s on 16 vCPUs (AMD EPYC).", "elastic bands in r²SCAN and then in HSE06, with their ends' relaxations, in our DFT code (73 atoms): 1,162 s on 16 vCPUs (AMD EPYC).", "HSE06 single point, in our DFT code (73 atoms): 156 s on 16 vCPUs (AMD EPYC)."]}